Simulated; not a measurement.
{"formula": "CaPtGe", "space_group": "Imm2", "property": "orbital make-up of the electronic states", "method": {"name": "r²SCAN, with Löwdin's projections of the states", "program": "our DFT code", "known_error": "In our tests on 61 crystals, our DFT code and VASP agreed within 0.05 eV on a centre and 1 point on a share nine times in ten, but another choice of orbitals often changes a share by 10 to 60% of itself, and typically moves a centre by 0.1 eV, or by 0.3 for an early metal's d and 0.7 for a metal's p."}, "notes": ["Our DFT code projects the states on free atoms' orbitals, made orthogonal by Löwdin's method, and our own script averages over energy, so counts and shares are approximate.", "A shell's centre is the mean energy of the middle 80% of its filled states, over all its element's atoms, and its marks are the means around their 10% and 90% points. Its count includes its share of the bonds, so a formally empty shell has one too.", "Energies are from the Fermi level, and states are counted down to −12 eV, or −17 for Ge 4s and Ge 4p. A shell may have gaps between its marks, so its centre is a mean and needn't be a level. Weight in a distant band can pull a mark far out, and the centre too.", "Densities of states are of both spins, and are converged to about 5%, except beside narrow peaks and in dips. Those at the Fermi level are averaged over about 0.1 eV, so beside a steep edge they take in its tail.", "The rest of the states lies in shells that aren't named, such as most elements' outer s, or in no orbital, as between the atoms. Most metals' empty p shells aren't projected on, so their neighbours' counts and shares take in part of that weight.", "The empty d shell of Ca is projected on for the shares, and not for the counts.", "The d shell of Ca is wide enough to take in part of the neighbours' states, so its weight at the Fermi level can be too high.", "These states are calculated without spin–orbit coupling, which would split Pt 5d."], "values": {"filled_shells": {"Pt 5d": {"electrons_per_atom": 9.2, "centre_eV": -3.15, "lower_mark_eV": -4.5, "upper_mark_eV": -1.6}, "Ge 4s": {"electrons_per_atom": 1.6, "centre_eV": -8.7, "lower_mark_eV": -10.3, "upper_mark_eV": -2.8}, "Ge 4p": {"electrons_per_atom": 3.2, "centre_eV": -3.0, "lower_mark_eV": -5.5, "upper_mark_eV": -0.5}}, "states_at_the_fermi_level_per_eV_per_atom": 0.33, "mean_states_per_eV_per_atom_in_ranges_from_the_fermi_level": {"−1.5 to 0 eV": 0.53, "−0.3 to 0 eV": 0.37, "0 to 0.3 eV": 0.32, "0 to 1.5 eV": 0.36}, "shares_at_the_fermi_level_percent": {"Ge 4p": 41, "Pt 5d": 24, "Ca 3d": 20, "Ge 4s": 4, "the rest": 11}, "states_at_the_fermi_level_per_eV_per_atom_of_its_element": {"Ca 3d": 0.2, "Pt 5d": 0.23, "Ge 4s": 0.04, "Ge 4p": 0.41}}, "structure": {"cell": {"a": 4.333, "b": 7.324, "c": 7.48}, "sites": [["Ca", "2a", 0, 0, 0], ["Ca", "2b", 0, 0.5, 0.0968], ["Pt", "4d", 0, 0.2084, 0.3866], ["Ge", "4d", 0, 0.312, 0.7137]], "relaxed_in": "r²SCAN", "starting_structure": "a calculated one from the Open Quantum Materials Database"}, "ground_state": {"method": "r²SCAN", "program": "our DFT code", "energy_above_hull_meV_per_atom": 0, "magnetic_order": "none"}, "notes_on_the_results": {"notes": ["Within 1.5 eV of the Fermi level the density of states, per eV and atom and averaged over about 0.1 eV, is highest (0.75) at −0.60 eV. Within 1.5 eV of the Fermi level it is lowest (0.19) at +0.60 eV."]}, "run_times": {"this_property": ["Our DFT code, r²SCAN single point with density of states, 2 runs (6 atoms, 10×10×10 k-mesh, 18×18×18 k-mesh for the density of states): 45 to 47 s each on 16 vCPUs (AMD EPYC).", "Of these, the runs added for the analysis of the shells (methods run: r²SCAN) used 12 vCPU-minutes.", "Of these, the runs added for the analysis of the Fermi level (methods run: r²SCAN) used 13 vCPU-minutes.", "A calculation may also rest on runs that weren't added for it."]}}